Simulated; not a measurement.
{"formula": "Cu2(SeO3)2·H2O", "space_group": "P2_1/c", "property": "magnetic ground state among collinear orders", "method": {"name": "r²SCAN+U (U = 3 eV on Cu)", "program": "dft", "known_error": "It can choose the wrong order, or give one to a crystal that really has none, and on three antiferromagnets of divalent Cu in our tests, r²SCAN with a U made the strongest coupling 1.3 to 1.9 times the measured one. Its competing phases and elements may have used any of our builds. Put on one zero, their energies agreed within 0.13 meV per atom in nine of ten, but about one magnetic run in fifty ended in another state."}, "notes": ["The moments are spins alone, and a site's is that within a sphere whose radius is about 0.4 of its atom's shortest bond.", "A label such as Cu1 counts that element's sites, in the structure's order.", "In our tests on ten oxides and oxychlorides of divalent Cu, the gap in r²SCAN with a U missed measured ones by 0.4 eV on average, and was from 1.0 too narrow to 0.4 too wide."], "caution": "Some of these results are doubtful; see the notes after them.", "structure": {"cell": {"a": 8.455, "b": 7.471, "c": 10.498, "beta": 111.23}, "sites": [["Cu", "4e", 0.0746, 0.1986, 0.0248], ["Cu", "4e", 0.3415, 0.2085, 0.3896], ["H", "4e", 0.1688, 0.5816, 0.1051], ["H", "4e", 0.2743, 0.7538, 0.0791], ["Se", "4e", 0.0588, 0.5975, 0.7854], ["Se", "4e", 0.4857, 0.0614, 0.1701], ["O", "4e", 0.0298, 0.0187, 0.8792], ["O", "4e", 0.1221, 0.1253, 0.6746], ["O", "4e", 0.1262, 0.1011, 0.3689], ["O", "4e", 0.1627, 0.6967, 0.0585], ["O", "4e", 0.3228, 0.1801, 0.0528], ["O", "4e", 0.3954, 0.0191, 0.2865], ["O", "4e", 0.4606, 0.6473, 0.5969]], "relaxed_in": "r²SCAN+U (U = 3 eV on Cu)", "starting_structure": "a measured one from the Crystallography Open Database"}, "values": {"magnetic_order": "antiferromagnetic", "kind_of_order_is_decided_in_this_method": false, "net_moment_μB_per_formula_unit": 0.0, "site_moments_μB": {"Cu1": [0.74, -0.74], "Cu2": [0.71, -0.71], "O1": [0.06, -0.06], "O2": [0.05, -0.05], "O3": [0.06, -0.06], "O5": [0.08, -0.08], "O6": [0.07, -0.07], "O7": [0.04, -0.04]}, "list_of_orders": [{"order": "spins opposed in none of the Cu1–Cu2 pairs at 3.15 Å, all of the Cu1–Cu1 pairs at 3.19 Å, all of the Cu1–Cu2 pairs at 3.68 Å and none of the Cu2–Cu2 pairs at 4.22 Å", "energy_meV_per_magnetic_atom": -1.9}, {"order": "the ground state's order (spins opposed in none of the Cu1–Cu2 pairs at 3.15 Å, all of the Cu1–Cu1 pairs at 3.19 Å, none of the Cu1–Cu2 pairs at 3.68 Å and all of the Cu2–Cu2 pairs at 4.22 Å)", "energy_meV_per_magnetic_atom": -1.8}, {"order": "spins opposed in half of the Cu1–Cu2 pairs at 3.15 Å, all of the Cu1–Cu1 pairs at 3.19 Å, half of the Cu1–Cu2 pairs at 3.68 Å and all of the Cu2–Cu2 pairs at 4.22 Å", "energy_meV_per_magnetic_atom": -1.6}, {"order": "spins opposed in all of the Cu1–Cu2 pairs at 3.15 Å, all of the Cu1–Cu1 pairs at 3.19 Å, all of the Cu1–Cu2 pairs at 3.68 Å and all of the Cu2–Cu2 pairs at 4.22 Å", "energy_meV_per_magnetic_atom": -1.4}, {"order": "parallel spins", "energy_meV_per_magnetic_atom": 0}]}, "ground_state": {"method": "r²SCAN+U", "program": "dft", "energy_above_hull_meV_per_atom": 0}, "notes_on_the_results": {"notes": ["By their coarse meshes of k-points, the list's energies can be several meV off.", "The magnetic order is undecided, since the lowest states are too close to rank with confidence. One of them has a net moment of 0.5 μB per formula unit, and the values are for another. Spins are parallel out to 3.15 Å, and opposed in all of the Cu1–Cu1 pairs at 3.19 Å and in none of the Cu1–Cu2 pairs at 3.68 Å. The spins form (100) layers 1.2 to 2.5 Å apart, two up and two down.", "This is the lowest state found from 53 collinear starts. The list's distances and energies, per Cu, are from rougher runs with fewer k-points, on the structure relaxed from parallel spins. With the full k-points, and relaxed only where that promised a gain, this state lies 1.8 meV per Cu below parallel spins. Relaxing this order promised next to no gain, so its structure is the one to which the parallel start relaxed. The order that is lowest in the list has no final run to set against this one, so the pattern of the opposed spins is in doubt. The gap depends on the order: in r²SCAN+U and on the same k-points, another state, with a net moment of 0.5 μB per formula unit, has a gap that is 0.07 eV narrower. In the rougher runs, an opposed order at −1.8 meV per Cu has a gap in r²SCAN+U that is 0.20 eV wider than parallel spins'. The list leaves out further states, from −1.5 up.", "The electrons with a U may settle in several states, and this is the lowest that a search found in this cell."]}}